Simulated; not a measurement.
{"formula": "Sc2Hf4In3N3", "space_group": "C2/c", "property": "electric field gradients and quadrupole couplings", "method": {"name": "r²SCAN", "program": "dft", "known_error": "In our tests on 74 crystals, 83 quadrupole couplings of various elements lay typically 10% from the measured ones, and within 25% four times in five, though small ones can be far off."}, "notes": ["The gradients are for atoms at rest. Vzz is the tensor's principal value of largest size. A coupling is the size of eQVzz/h, for the isotope's tabulated quadrupole moment Q (Stone, IAEA, INDC(NDS)-0833, 2021). A site's number counts its element's sites in the structure's order.", "Spin–orbit coupling is left out, which can move the gradients at and beside Hf and In. In our tests it moved some heavy elements' by next to nothing, and Bi's in Bi₂Se₃ by over half."], "values": {"sites": {"Sc": {"Vzz_1e21_V_per_m2": 1.72, "asymmetry": 0.23, "isotope": "45Sc", "quadrupole_coupling_size_MHz": 9.14, "highest_NQR_line_MHz": 1.95}, "Hf1": {"Vzz_1e21_V_per_m2": 9.6, "asymmetry": 0.22, "isotope": "177Hf", "quadrupole_coupling_size_MHz": 782, "highest_NQR_line_MHz": 167}, "Hf2": {"Vzz_1e21_V_per_m2": 9.6, "asymmetry": 0.23, "isotope": "177Hf", "quadrupole_coupling_size_MHz": 782, "highest_NQR_line_MHz": 167}, "In1": {"Vzz_1e21_V_per_m2": -25.2, "asymmetry": 0.08, "Vzz_axis": "at 37° to its shortest bond (to Hf)", "isotope": "115In", "quadrupole_coupling_size_MHz": 471, "highest_NQR_line_MHz": 78.5}, "In2": {"Vzz_1e21_V_per_m2": -25.5, "asymmetry": 0.08, "Vzz_axis": "at 37° to its shortest bond (to Hf)", "isotope": "115In", "quadrupole_coupling_size_MHz": 475, "highest_NQR_line_MHz": 79.1}, "N1": {"Vzz_1e21_V_per_m2": -0.38, "asymmetry": 0.16, "isotope": "14N", "quadrupole_coupling_size_MHz": 0.185, "highest_NQR_line_MHz": 0.146}, "N2": {"Vzz_1e21_V_per_m2": -0.42, "asymmetry": 0.14, "isotope": "14N", "quadrupole_coupling_size_MHz": 0.208, "highest_NQR_line_MHz": 0.163}}}, "structure": {"cell": {"a": 9.818, "b": 5.672, "c": 14.908, "beta": 102.68}, "sites": [["Sc", "8f", 0.0536, 0.0817, 0.9164], ["Hf", "8f", 0.1102, 0.4131, 0.0813], ["Hf", "8f", 0.2247, 0.4183, 0.4187], ["In", "4e", 0, 0.5777, 0.25], ["In", "8f", 0.1698, 0.0863, 0.2508], ["N", "4c", 0.25, 0.25, 0], ["N", "8f", 0.0843, 0.2527, 0.5]], "relaxed_in": "r²SCAN", "starting_structure": "a calculated one from the Open Quantum Materials Database"}, "ground_state": {"method": "r²SCAN", "program": "dft", "energy_above_hull_meV_per_atom": 0, "magnetic_order": "none"}, "notes_on_the_results": {"notes": ["By Löwdin's projections, In1's p orbital along the axis of Vzz holds 1.08 electrons, and the two across it 0.64 each on average; In2's p orbital along the axis of Vzz holds 1.08 electrons, and the two across it 0.64 each on average. These counts move charge from anions to cations, so they compare only between sites with like neighbours, and to about 0.03 electron. In our tests such counts followed large changes of a gradient, but not always those of about 10%.", "At Sc, Hf1, Hf2, N1 and N2, a coarser mesh of k-points may change the gradient by up to a quarter, or by 0.04 × 10²¹ V/m² where it is small."]}, "run_times": {"this_property": ["r²SCAN single point with electric field gradients, 2 runs (24 atoms): 54 s (243 k-points) and 1.7 min (484 k-points) on 16 vCPUs (Intel Xeon).", "r²SCAN single point (24 atoms, 243 k-points): 81 s on 16 vCPUs (Intel Xeon).", "Together these used 63 vCPU-minutes."]}}